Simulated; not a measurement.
{"formula": "Na2PdH2", "space_group": "I4/mmm", "property": "Seebeck coefficient against doping and temperature", "of": {"carriers": "electrons"}, "method": {"name": "Boltzmann equation at a constant relaxation time, on HSE06's bands with spin–orbit coupling, as our own script fitted them to its levels and r²SCAN's", "program": "The DFT code and BoltzTraP2 26.3.1", "known_error": "In our tests on five undoped semimetals at 300 K, it had the wrong sign in two, and missed the measured coefficients by 8 to 79 μV/K, while it gave another, Fe₂VAl, a false gap of about 1 eV. In later tests with the DFT code on ScAs and WSi₂, whose bands overlap by over 1 eV, it had the right signs, and missed their small coefficients by up to 7 μV/K. Our only test on a doped crystal whose bands overlap by over 0.1 eV in r²SCAN was Cu₃SbSe₄, which is really a semiconductor, and there it missed measured coefficients by up to 370 μV/K."}, "notes": ["BoltzTraP2 interpolated the bands from 670 k-points that symmetry leaves distinct, and misses further points near the edges by about 1 meV.", "Each mass is that of one parabolic band with as many electrons and the same conductivity or Seebeck coefficient. Those are of the electrons alone, and count the undoped crystal's own among them.", "The values without an axis are for grains of all orientations side by side.", "While one sign of carrier conducts, the coefficient depends on how the relaxation time changes with energy, and not on its length. The second set of values has scattering in proportion to the density of states, which in doped crystals missed measurements by more, nearly always falling short, and sometimes had the wrong sign. Among undoped semimetals it had the measured sign in CoSi, NbP, NbAs, TaAs and ScAs, but on r²SCAN's bands not in Fe₂VAl.", "Doping only moves the Fermi level in the static crystal's bands, which is crude at 10²¹ per cm³. Phonon drag and polarons are left out, and whether the crystal can be so doped or so heated isn't calculated."], "caution": "Some of these results are doubtful; see the notes after them.", "structure": {"cell": {"a": 3.541, "c": 11.252}, "sites": [["Na", "4e", 0, 0, 0.3602], ["Pd", "2a", 0, 0, 0], ["H", "4e", 0, 0, 0.1498]], "relaxed_in": "r²SCAN", "starting_structure": "a calculated one from the Materials Project"}, "values": {"net_doping_per_cm3": [1e+18, 1e+19, 1e+20, 1e+21], "seebeck_coefficient_microvolt_per_K": {"300 K": [-31, -31, -33, -22], "600 K": [-50, -50, -54, -41], "900 K": [-59, -60, -66, -57]}, "seebeck_coefficient_with_scattering_by_density_of_states_microvolt_per_K": {"300 K": [-9, -10, -18, -17], "600 K": [-20, -21, -34, -36], "900 K": [-27, -28, -39, -49]}, "seebeck_coefficient_by_axis_microvolt_per_K": {"a": {"300 K": [-30, -30, -32, -22], "600 K": [-48, -48, -53, -42], "900 K": [-57, -58, -64, -57]}, "c": {"300 K": [-63, -62, -52, -18], "600 K": [-102, -101, -90, -37], "900 K": [-122, -121, -112, -55]}}, "conductivity_over_relaxation_time_1e18_per_ohm_m_s": {"300 K": [43, 43, 47, 120], "600 K": [46, 46, 50, 110], "900 K": [51, 51, 55, 120]}, "conductivity_over_relaxation_time_by_axis_1e18_per_ohm_m_s": {"a": {"300 K": [62, 62, 68, 170], "600 K": [66, 67, 73, 170], "900 K": [74, 74, 80, 170]}, "c": {"300 K": [4.6, 4.6, 5.5, 13], "600 K": [4.5, 4.6, 5.4, 13], "900 K": [4.7, 4.8, 5.5, 13]}}, "undoped_seebeck_coefficient_microvolt_per_K": {"300 K": -31, "600 K": -50, "900 K": -59}, "undoped_seebeck_coefficient_with_scattering_by_density_of_states_microvolt_per_K": {"300 K": -9, "600 K": -20, "900 K": -26}, "undoped_seebeck_coefficient_by_axis_microvolt_per_K": {"a": {"300 K": -30, "600 K": -48, "900 K": -57}, "c": {"300 K": -63, "600 K": -102, "900 K": -122}}, "undoped_conductivity_over_relaxation_time_1e18_per_ohm_m_s": {"300 K": 43, "600 K": 46, "900 K": 51}, "undoped_conductivity_over_relaxation_time_by_axis_1e18_per_ohm_m_s": {"a": {"300 K": 62, "600 K": 66, "900 K": 74}, "c": {"300 K": 4.5, "600 K": 4.5, "900 K": 4.7}}, "undoped_carriers_of_each_sign_per_cm3": {"300 K": 1.8e+20, "600 K": 2.1e+20, "900 K": 2.5e+20}, "fermi_level_above_the_conduction_band_bottom_eV": {"300 K": [0.13, 0.13, 0.15, 0.37], "600 K": [0.12, 0.12, 0.15, 0.37], "900 K": [0.11, 0.12, 0.14, 0.37]}, "conductivity_mass_in_electron_masses": {"300 K": [0.19, 0.19, 0.2, 0.24], "600 K": [0.2, 0.2, 0.21, 0.25], "900 K": [0.21, 0.21, 0.22, 0.25]}, "seebeck_mass_in_electron_masses": {"300 K": [0.92, 0.92, 0.93, 0.73], "600 K": [0.89, 0.89, 0.89, 0.73], "900 K": [0.86, 0.86, 0.85, 0.73]}, "highest_power_factor_over_relaxation_time_1e10_W_per_m_K2_s": {"300 K": 7.5, "600 K": 23, "900 K": 40}, "doping_at_that_power_factor_per_cm3": {"300 K": 6e+20, "600 K": 6e+20, "900 K": 7e+20}, "seebeck_coefficient_at_that_power_factor_microvolt_per_K": {"300 K": -30, "600 K": -53, "900 K": -66}, "overlap_of_these_bands_eV": 0.24}, "ground_state": {"method": "r²SCAN", "program": "dft", "energy_above_hull_meV_per_atom": 0, "magnetic_order": "none"}, "notes_on_the_results": {"notes": ["The bands are r²SCAN's, corrected by a fit to HSE06's own levels at 66 k-points. Near the edges the fit misses a point that is left out of it by about 1 meV, on average.", "The bands have an overlap of 0.24 eV, against an overlap of 0.32 eV in r²SCAN with spin–orbit coupling. A narrow gap or an overlap can change much with the method, and these results with it.", "Within 0.3 eV of their bottom, the conduction bands have minima at a point near k = (0.53, 0, 0.01) (4 valleys). Here k is in the reciprocal axes of the conventional cell. Valleys with a barrier of under 15 meV between them count as one.", "If the real crystal has a gap, even HSE06 may leave it too narrow or closed, since the structure was relaxed without one, which can move the bonds that set it.", "The undoped crystal's own electrons and holes change the coefficient by 10 μV/K or more up to 10²⁰ per cm³ at 300 K, up to 10²⁰ at 600 K and up to 10²⁰ at 900 K, and the second set's often at heavier doping and lower temperature too. Those values hang on the overlap, and on giving electrons and holes the same relaxation time.", "The undoped values hang on the overlap, and the coefficient above all on the assumption that electrons and holes have the same relaxation time.", "The highest power factor is sought among the dopings of 10¹⁷ to 10²¹ per cm³ that give the coefficient the carriers' own sign, and leave the Fermi level within 0.5 eV of the overlap. At 300, 600 and 900 K its coefficient is under 100 μV/K in size, so the carriers' own conduction of heat would leave a poor thermoelectric."]}, "run_times": {"this_property": ["r²SCAN+SOC single point with band energies, 6 runs (5 atoms, 800 k-points): from 4 s (bands at 20 k-points) to 10 s (bands at 260 k-points) on 16 vCPUs (AMD EPYC), summing to 45 s.", "r²SCAN+SOC single point with band energies (5 atoms, 800 k-points, bands at 3 k-points): 15 s on 4 vCPUs (AMD EPYC).", "Gaussian-process model of a hybrid's correction to the bands, 3 runs: 2 s each on 4 vCPUs (AMD EPYC), summing to 6 s.", "HSE06+SOC single point with band energies, 2 runs (5 atoms, 147 k-points, light settings): 19 s (bands at 26 k-points) and 20 s (bands at 20 k-points) on 16 vCPUs (AMD EPYC).", "BoltzTraP2, band interpolation and Boltzmann transport (5 atoms, 2 bands, 670 irreducible k-points): 34 s on 4 vCPUs (AMD EPYC).", "BoltzTraP2, band interpolation and search for valleys (5 atoms, 2 bands, 670 irreducible k-points): 31 s on 4 vCPUs (AMD EPYC).", "Together these used 28 vCPU-minutes."]}}